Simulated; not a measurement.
{"formula": "Fr2CeCl6", "space_group": "P-3m1", "property": "orbital make-up of the electronic states", "method": {"name": "r²SCAN+U (U = 1 eV on Ce), with Löwdin's projections of the states", "program": "dft", "known_error": "We haven't tested it with a U on an f shell, and without a U another choice of orbitals often changes a share by 10 to 60% of itself, and typically moves a centre by 0.1 eV, or by 0.3 for an early metal's d and 0.7 for a metal's p."}, "notes": ["The DFT code projects the states on free atoms' orbitals, made orthogonal by Löwdin's method, and our own script averages over energy, so counts and shares are approximate.", "A shell's centre is the mean energy of the middle 80% of its filled states, over all its element's atoms, and its marks are the means around their 10% and 90% points. Its count includes its share of the bonds, so a formally empty shell has one too.", "Energies are from the valence-band top, and states are counted down to −12 eV, or −17 for Ce 5d and Cl 3p. A shell may have gaps between its marks, so its centre is a mean and needn't be a level. Weight in a distant band can pull a mark far out, and the centre too.", "The U lowers the filled states of the shell that it acts on and raises the empty ones, so these figures depend on its size.", "The shares of the highest filled and the lowest empty state are means over any states that are degenerate with them. Those within 0.3 eV can differ, since a flatter band nearby can outweigh that state.", "The rest of the states lies in shells that aren't named, such as most elements' outer s, or in no orbital, as between the atoms. Most metals' empty p shells aren't projected on, so their neighbours' counts and shares take in part of that weight.", "The d shell of Ce is wide enough to take in part of the neighbours' states, so its weight in the filled states can be too high.", "These states are calculated without spin–orbit coupling, which would split Ce 4f.", "The remaining notes are on the crystal's structure and ground state.", "Nearly all the compounds of Fr from which the hull is built are copies of like elements' compounds, so a missing competing phase is likelier than usual.", "In our tests on UO₂, CeO₂ and CeF₃, the gap in r²SCAN+U was about 1 to 3 eV too narrow (against the measured gaps in Chen and Kaltsoyannis, J. Phys. Chem. C 126, 11426, 2022; Lukens et al., Chemical Science, 2023; and Itoh et al., Journal of Luminescence, 2009)."], "structure": {"cell": {"a": 7.628, "c": 6.16}, "sites": [["Fr", "2d", "1/3", "2/3", 0.2682], ["Ce", "1a", 0, 0, 0], ["Cl", "6i", 0.1659, 0.8341, 0.7638]], "relaxed_in": "r²SCAN+U (U = 1 eV on Ce)", "starting_structure": "a guess, made by putting other elements into another crystal's structure, with its cell estimated from like compounds, by learned potentials and a fit to DFT's volumes"}, "values": {"filled_shells": {"Ce 5d": {"electrons_per_atom": 2.0, "centre_eV": null, "lower_mark_eV": null, "upper_mark_eV": -1.1}, "Ce 4f": {"electrons_per_atom": 0.9, "centre_eV": -0.58, "lower_mark_eV": -0.9, "upper_mark_eV": -0.3}, "Cl 3p": {"electrons_per_atom": 5.5, "centre_eV": -0.86, "lower_mark_eV": -1.8, "upper_mark_eV": -0.2}}, "shares_within_0.3_eV_of_the_valence_band_top_percent": {"Cl 3p": 98, "Ce 4f": 1, "the rest": 1}, "shares_within_0.3_eV_of_the_conduction_band_bottom_percent": {"Ce 4f": 94, "Cl 3p": 5, "the rest": 1}, "shares_of_the_highest_filled_state_percent": {"Cl 3p": 100}, "shares_of_the_lowest_empty_state_percent": {"Ce 4f": 100}}, "ground_state": {"method": "r²SCAN+U", "program": "dft", "energy_above_hull_meV_per_atom": 0, "magnetic_order": "none"}, "notes_on_the_results": {"notes": ["Part of Ce 5d lies far down, among the s bands, which pull its lower mark down to −13.2 eV, and can pull its centre too, which comes out at −3.33 eV, so neither is given as a value."]}, "run_times": {"this_property": ["r²SCAN+U single point with density of states (9 atoms, 4×4×4 k-mesh, 9×9×9 k-mesh for the density of states): 18 s on 16 vCPUs (Intel Xeon)."]}}